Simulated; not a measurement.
{"title": "The resistivity that dilute Hf adds to Au", "method": "Plane-wave PAW DFT in our DFT code, at 570 eV with a Fermi–Dirac smearing of 0.1 eV. In a small cell of 64 sites, r²SCAN relaxed each defect from one or more shaken starts with no symmetry, and the lowest end was searched for lower electronic and magnetic states in each functional but LAK, which is run without spin, and only where r²SCAN finds no moment. A moment that gains under 0.01 eV is dropped. That form, and up to two within 0.2 eV of it, were then relaxed with their symmetry held in a large cell of 216 sites at the crystal's own lattice, which chose between them. The resistivity is that of a lone defect in the infinite metal, to all orders in the large cell's self-consistent potential (on 4×4×4 k-points), and is averaged over its equivalent sites and orientations. One at.% is one defect for each 100 of the crystal's atoms. PBEsol, RPBE and LAK take the same structure, scaled to their own volume of the crystal. It's the cold, dilute limit, with no phonons, clusters or Kondo effect, and with no spin–orbit coupling unless that is named.", "our tests": "In our r²SCAN tests on about ten symmetric defects in six good metals, a denser mesh or a smearing of 0.04 eV changed the resistivity by at most 2%, and a cell of half the size by at most 4% (or 5% for one very weak scatterer). On 28 impurities' places, about twice as many fresh starts of the same kinds found nothing lower by more than about 0.01 eV, but other kinds of start often did. The functionals' spread is no bound on the error. Where H, B, C, N, O, F, P, S, Cl or Ar stands for a host atom, it was also searched from farther off that site. That found a lower form or pair at about one site in five, as their records say. Other guests had that search only in a few roomy hosts. About 600 of the searched sites also had a wider search in VASP, which led to a still lower form or pair at about 4% of them, so some of the rest probably have one too.", "lab check": "This method passed its lab check on elemental metals. The main method differed from the measured residual resistivities of 67 solutes and vacancies, in 12 elemental metals, by 30% on average, where our limit for passing is 35%. The 6 vacancies were off by a factor of 1.6 on average (5 too high), and the 12 solutes in cobalt by a factor of 1.6 on average (11 too low). The worst was a magnetic solute, too low by a factor of 4.9 in r²SCAN, but within a quarter in three other functionals. The main method differed from 6 less certain values, among them Ru's only two, by a factor of 2.3 on average. We found no measurement for Rh, Ir or a compound.", "host": {"formula": "Au", "structure": "fcc", "space group": "Fm-3m (225)", "a, b and c in r²SCAN, Å": [4.124, 4.124, 4.124]}, "defects": [{"defect": "Hf on the Au site", "the added resistivity in the dilute limit, in µΩ·cm per at.%, as a mean over directions": {"r²SCAN": 9.85, "PBEsol": 10.2, "RPBE": 9.68, "LAK": 9.18}, "the methods' range, as % of their mean": 10, "that resistivity from the small cell, in r²SCAN": {"relaxed": 10.3, "with the host's atoms left on their sites": 10.3, "relaxed, with spin–orbit coupling": 10.5}, "the relaxed defect, in r²SCAN": {"nearest atoms' distances from it, Å (and those of their sites in the perfect crystal)": ["12 Au at 2.90 (2.92)"], "largest move of a host atom, Å": 0.03, "swelling of the crystal at a fixed number of sites, Å³, from the stress": 2.6, "Bader charge, e": 1.99}, "search": {"starts": 1}}], "series": ["The resistivity of Hf in place of an atom in conductors for wiring", "The resistivity of foreign atoms on the Au site of Au"], "structures, in r²SCAN": {"crystal": {"primitive vectors, Å": [[0.0, 2.0622, 2.0622], [2.0622, 0.0, 2.0622], [2.0622, 2.0622, 0.0]], "atoms, Å": ["Au 0 0 0"], "supercell, in primitive vectors": [[6, 0, 0], [0, 6, 0], [0, 0, 6]]}, "Hf on the Au site": {"place in the crystal, Å": [0.0, 0.0, 0.0], "nearest atoms, from there": ["Hf 0 0 0", "Au 2.047 2.047 0", "Au -2.047 -2.047 0", "Au 2.047 0 2.047", "Au 0 -2.047 2.047", "Au -2.047 0 -2.047", "Au 0 2.047 -2.047", "Au 0 2.047 2.047", "Au -2.047 0 2.047", "Au -2.047 2.047 0", "Au 0 -2.047 -2.047", "Au 2.047 0 -2.047", "Au 2.047 -2.047 0", "Au 0 0 4.151", "Au 0 4.151 0", "Au -4.151 0 0", "Au 4.151 0 0", "Au 0 -4.151 0", "Au 0 0 -4.151"]}}, "run_times": ["r²SCAN relaxation of the perfect crystal in our DFT code (1 atoms): 6 s on 8 vCPUs (AMD EPYC).", "r²SCAN relaxations from several starts, without symmetry, in our DFT code (64 atoms): 898 s on 16 vCPUs (Intel Xeon 6975P-C).", "r²SCAN search for lower electronic states in our DFT code (64 atoms): 642 s on 16 vCPUs (Intel Xeon).", "PBEsol stresses of the perfect crystal, for its volume, in our DFT code (1 atoms): 8 s on 8 vCPUs (AMD EPYC).", "PBEsol search for lower electronic states in our DFT code (64 atoms): 169 s on 16 vCPUs (Intel Xeon 6975P-C).", "RPBE stresses of the perfect crystal, for its volume, in our DFT code (1 atoms): 7 s on 8 vCPUs (AMD EPYC).", "RPBE search for lower electronic states in our DFT code (64 atoms): 143 s on 16 vCPUs (AMD EPYC).", "r²SCAN relaxation in our DFT code (216 atoms): 293 s on 16 vCPUs (Intel Xeon).", "r²SCAN residual resistivity in our DFT code, in which at least one calculation stopped for want of memory: 924 s on 16 vCPUs (AMD EPYC 9755).", "r²SCAN residual resistivity in our DFT code (216 atoms): 36 s on one H100.", "PBEsol residual resistivity in our DFT code, in which at least one calculation stopped for want of memory: 985 s on 16 vCPUs (Intel Xeon).", "PBEsol residual resistivity in our DFT code (216 atoms): 25 s on one H100.", "RPBE residual resistivity in our DFT code, in which at least one calculation stopped for want of memory: 617 s on 16 vCPUs (Intel Xeon).", "RPBE residual resistivity in our DFT code (216 atoms): 40 s on one H100.", "LAK stresses of the perfect crystal, for its volume, in our DFT code (1 atoms): 8 s on 8 vCPUs (AMD EPYC).", "LAK residual resistivity in our DFT code, in which at least one calculation stopped for want of memory: 191 s on 16 vCPUs (AMD EPYC 9R45).", "LAK residual resistivity in our DFT code (216 atoms): 36 s on one H100.", "r²SCAN residual resistivity in our DFT code, 2 runs (64 atoms): 61 to 112 s each on 16 vCPUs (Intel Xeon, Intel Xeon 6975P-C).", "r²SCAN+SOC residual resistivity in our DFT code (64 atoms): 681 s on 16 vCPUs (Intel Xeon 6975P-C).", "r²SCAN single point on the perfect supercell in our DFT code, 2 runs (64 to 216 atoms): 9 to 58 s each on 16 vCPUs (AMD EPYC).", "PBEsol single point on the perfect supercell in our DFT code (216 atoms): 45 s on 16 vCPUs (AMD EPYC).", "RPBE single point on the perfect supercell in our DFT code (216 atoms): 45 s on 16 vCPUs (AMD EPYC).", "r²SCAN stresses of the perfect crystal, for its volume, in our DFT code (1 atoms): 6 s on 8 vCPUs (AMD EPYC)."]}